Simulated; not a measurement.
{"formula": "RbIn2NpBr6", "space_group": "R3", "property": "band gap", "method": {"name": "HSE06, without phonons or spin–orbit coupling", "program": "dft", "known_error": "We have no test on such magnets, and in our tests on four magnetic dioxides of actinides HSE06 missed the measured gap by 0.3 eV on average."}, "notes": ["The least direct gap is taken within one spin.", "Spin–orbit coupling, which is left out, splits a partly filled f shell, and may change this gap markedly.", "Coordinates of k are in the reciprocal axes of the conventional cell.", "The remaining notes are on the crystal's structure and ground state.", "A partly filled 5f shell has several states in r²SCAN, and a calculation can end in one that is up to 0.1 eV per atom above the lowest, with another gap and another ranking of the magnetic orders.", "The ground state's moments on neptunium are the spins alone, without the orbital moments that spin–orbit coupling brings. The real moments on neptunium, and their order, may be quite different, or they may vanish.", "r²SCAN puts the filled 5f levels of neptunium too high and the empty ones too low, so the real gap may be much wider than r²SCAN's, as it was by 1.5 to 2 eV in our tests of three dioxides.", "r²SCAN+rVV10 can choose the wrong magnetic order, or give one to a crystal that really has none."], "caution": "The crystal's structure or ground state is in some doubt; see the notes after the results.", "structure": {"cell": {"a": 8.324, "c": 18.881}, "sites": [["Rb", "3a", 0, 0, 0], ["In", "3a", 0, 0, 0.2313], ["In", "3a", 0, 0, 0.7522], ["Np", "3a", 0, 0, 0.5293], ["Br", "9b", 0.0701, 0.3399, 0.1204], ["Br", "9b", 0.0823, 0.6873, 0.2992]], "relaxed_in": "r²SCAN+rVV10", "starting_structure": "a calculated one from the Alexandria database"}, "values": {"band_gap_eV": 3.54, "gap_type": "indirect", "valence_top_at": "Γ", "conduction_bottom_at": "zone-boundary point k = (0, 0.5, 1)", "least_direct_gap_eV": 3.66, "least_direct_gap_at": "zone-boundary point k = (0, 0, 1.5)", "band_gap_with_spin_orbit_eV": null}, "ground_state": {"method": "r²SCAN+rVV10", "program": "dft", "energy_above_hull_meV_per_atom": 80, "band_gap_eV": 1.92, "band_gap_with_spin_orbit_eV": 1.86, "magnetic_order": "ferromagnetic", "kind_of_order_is_decided_in_this_method": false}, "notes_on_the_results": {"notes": ["Both edges belong to the majority spin.", "HSE06 with spin–orbit coupling isn't set up here for magnets. The change that the coupling makes in r²SCAN+rVV10 would leave a gap of 3.48 eV, but what it does to this partly filled shell there needn't hold in HSE06.", "The remaining notes are on the crystal's structure and ground state.", "The crystal's relaxation moved far from the starting structure.", "The magnetic order is undecided, since the lowest states are too close to rank with confidence. The spins lie 7.9 Å or more apart and hardly couple, so they would be paramagnetic at all but the lowest temperatures."]}, "run_times": {"this_property": ["HSE06 single point with band energies, 2 runs (10 atoms, 3×3×3 k-mesh, bands at 3 k-points, spin-polarised): 3.9 to 4.0 min each on 16 vCPUs (Intel Xeon).", "PBEsol+U single point, 3 runs (10 atoms, 9 k-points, spin-polarised): 10 to 56 s each on 4 vCPUs (Intel Xeon), summing to 94 s.", "PBEsol+U search for the lowest filling of the orbitals (10 atoms, 9 k-points, spin-polarised, light settings): 43 s on 4 vCPUs (Intel Xeon).", "Together these used 2.2 vCPU-hours."]}}